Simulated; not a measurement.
{"formula": "FrFeVF6", "space_group": "Imma", "property": "electric field gradients and quadrupole couplings", "method": {"name": "r²SCAN+U (U = 2.5 eV on Fe and 1 eV on V)", "program": "dft", "known_error": "In our tests on 74 crystals, none a known magnet or with a U, 83 quadrupole couplings lay typically 10% from the measured ones, but small ones can be far off, and in four salts with nearly degenerate d orbitals Fe's Mössbauer splittings were mostly 1.6 to 3 times too large."}, "notes": ["The gradients are for atoms at rest. Vzz is the tensor's principal value of largest size. A coupling is the size of eQVzz/h, for the isotope's tabulated quadrupole moment Q (Stone, IAEA, INDC(NDS)-0833, 2021). A site's number counts its element's sites in the structure's order.", "We haven't compared a gradient at Fr with measurement, so the known error doesn't cover it.", "The gradients are those of the magnetic state, whose order, uneven filling of the orbitals or slight distortion can give a site a gradient or an asymmetry that the structure's symmetry forbids. Where it makes a site's atoms differ, the largest is given. An NQR line leaves out the hyperfine field of that order, which would split it.", "The values leave out spin–orbit coupling.", "The remaining notes are on the crystal's structure and ground state.", "Nearly all the compounds of Fr from which the hull is built are copies of like elements' compounds, so a missing competing phase is likelier than usual.", "In our tests on five chlorides and bromides, the gap in r²SCAN with a U was up to 1.5 eV too narrow. We have tested no fluoride, whose gap may be several eV too narrow.", "r²SCAN+U can choose the wrong magnetic order, or give one to a crystal that really has none."], "caution": "Some of these results are doubtful; see the notes after them.", "structure": {"cell": {"a": 7.337, "b": 7.59, "c": 10.564}, "sites": [["Fr", "4e", 0, 0.25, 0.628], ["Fe", "4c", 0.25, 0.25, 0.25], ["V", "4a", 0, 0, 0], ["F", "4e", 0, 0.25, 0.3245], ["F", "4e", 0, 0.25, 0.9411], ["F", "16j", 0.186, 0.045, 0.123]], "relaxed_in": "r²SCAN+U (U = 2.5 eV on Fe and 1 eV on V)", "starting_structure": "a guess, made by putting other elements into another crystal's structure, with its cell estimated from like compounds, by learned potentials and a fit to DFT's volumes"}, "values": {"sites": {"Fr": {"Vzz_1e21_V_per_m2": 1.34, "asymmetry": 0.82}, "Fe": {"Vzz_1e21_V_per_m2": 17.0, "asymmetry": 0.18}, "V": {"Vzz_1e21_V_per_m2": -8.41, "asymmetry": 0.09, "Vzz_axis": "towards a neighbouring F", "isotope": "51V", "quadrupole_coupling_size_MHz": 10.6, "highest_NQR_line_MHz": 2.26}, "F1": {"Vzz_1e21_V_per_m2": 6.53, "asymmetry": 0.43}, "F2": {"Vzz_1e21_V_per_m2": 8.65, "asymmetry": 0.29}, "F3": {"Vzz_1e21_V_per_m2": 6.82, "asymmetry": 0.44}}}, "ground_state": {"method": "r²SCAN+U", "program": "dft", "energy_above_hull_meV_per_atom": 0, "magnetic_order": "antiferromagnetic"}, "notes_on_the_results": {"notes": ["Among the atoms of V, Vzz lies along 2 different directions.", "By Löwdin's projections, V's d orbitals hold 3.08 electrons, and dxy + dx²−y² − (dxz + dyz)/2 − dz² is −0.74, with z along the axis of Vzz. These counts move charge from anions to cations, so they compare only between sites with like neighbours, and to about 0.03 electron. A positive imbalance makes Vzz more positive, but uneven p orbitals, which aren't counted, often outweigh it.", "Where the asymmetry is near 1, Vzz's sign and axis say little.", "The remaining notes are on the crystal's structure and ground state.", "The electrons with a U may settle in several states, and this is the lowest that a search found in this cell."]}, "run_times": {"this_property": ["r²SCAN+U single point with electric field gradients (36 atoms, 64 k-points, spin-polarised): 83 s on 16 vCPUs (Intel Xeon).", "r²SCAN+U single point (36 atoms, 64 k-points, spin-polarised): 94 s on 16 vCPUs (Intel Xeon).", "Together these used 47 vCPU-minutes."]}}